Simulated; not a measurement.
{"material": "amorphous ScYO₃ on monolayer WSe₂", "family": "amorphous insulators on monolayer channels", "design": {"channel": "WSe2", "host": "Sc", "guest": "Y", "share": 0.5, "nitrogen": 0}, "what": "one periodic stack of amorphous ScYO₃ and monolayer WSe₂, with two interfaces", "formula": "Sc24W12Y24H8O76Se24", "method": "A stack is periodic, with one perfect trigonal prismatic sheet of 12 formula units between the two faces of a film of the insulator. The film was melted and quenched alone by the learned potential PET-MAD, with every mass set to 25 u, and four hydrogens on each face, which extra anions balance (two H₂O in an oxide). Restraints kept it within 21 Å, the anions apart, and each hydrogen on an anion near its face. That potential, with D3's dispersion, laid the sheet on the film and set the stack's height. Then r²SCAN+rVV10 relaxed its atoms for up to about eight steps at Γ, and r²SCAN at one other k-point lined up the sheet and the film's middle by the potentials at their atoms. The insulator's edges are medians over 6 cells of the glass alone, which PET-MAD quenched and r²SCAN relaxed. They are from PBE0 with 1/ε∞ of exact exchange, in one snapshot of PET-MAD's zero-point and 300 K vibrations. The sheet is cut from the 2H crystal, as r²SCAN+rVV10 relaxes that. Its edges are the free sheet's in HSE06, each moved as spin–orbit coupling moves r²SCAN's. The code is our DFT code, but for the crystal, the spin–orbit shifts and the glass's ε∞, which are VASP's.", "check_against_measurements": {"summary": "This method failed its check, against 20 barriers for holes by photoemission on MoS₂ and WS₂ of one or more layers. A change of insulator was 1.31 eV off (root mean square), where 0.5 was allowed and predicting no change gives 1.28. The values were 1.0 eV off, and the worst, one each of TiO₂ and ZnO, 2.5 eV. Three changes of channel on silica were 0.95 eV off, against 0.57. Six conduction edges by internal photoemission were from 0.4 eV too low to 1.4 eV too high. These figures are from before hydrogen was tethered to the anions in the melt. The channel's gap, which the barrier for electrons subtracts, is unchecked, as are the density, the permittivity and the bonds.", "properties": {}}, "caveats": ["The barriers rest on the dipoles of the film's faces, which the potential and the assumed amount of hydrogen set, and the standard errors leave that out. The potential feels no long-range field, and nothing keeps a film unpolarised. So a stack's barriers are for the film's middle, between faces whose own can differ by 2 eV. An insulator that is grown on a sheet may meet it quite differently, and its screening of the sheet's gap isn't included.", "A stack has a gap if r²SCAN gives it over 0.3 eV at its one k-point. The others are averaged in, and the mean is unsound if they are the majority.", "By our own rule, a cell is partly crystallised if its cations' strongest Bragg peak is over half a perfect crystal's. Glassy ones have 0.15 to 0.4 of it, and some lie between.", "The hybrid's gaps of these glasses can miss those of real films by about 2 eV either way. Silica's is 9.9 eV against a measured 8.9 (Afanas'ev and Stesmans, 2000).", "The quick quench leaves defects in some films, such as molecules of water, or silicon with under four anions."], "this_stack": {"electron_barrier_ev": 2.834, "hole_barrier_ev": 1.281, "r2scan_gap_at_one_k_point_ev": 1.898}, "mean_of_all_stacks": {"electron_barrier_ev": 2.62, "hole_barrier_ev": 1.496, "percent_with_a_gap": 100.0}, "partly_crystallised": false, "strongest_bragg_peak_of_the_cations": 0.351, "closest_pair_across_without_hydrogen": {"atoms": "Se–O", "angstrom": 2.84}, "hydrogens_on_no_anion": 0, "oxygens_with_two_or_more_hydrogens": 0, "quench_ps": 14.1, "structure_from_learned_potential": {"lattice_angstrom": [[11.424, 0.0, 0.0], [-5.712, 9.894, 0.0], [0.0, 0.0, 23.434]], "sites_fractional": [["W", 0.1852, 0.6749, 0.0586], ["Se", 0.8521, 0.3421, 0.9878], ["Se", 0.853, 0.3399, 0.1258], ["W", 0.3501, 0.0067, 0.0596], ["Se", 0.0183, 0.6765, 0.9884], ["Se", 0.0177, 0.6745, 0.1294], ["W", 0.1842, 0.175, 0.0593], ["Se", 0.8495, 0.8408, 0.9885], ["Se", 0.8508, 0.8434, 0.1302], ["W", 0.3511, 0.5086, 0.0594], ["Se", 0.0189, 0.1741, 0.9876], ["Se", 0.0176, 0.1758, 0.1296], ["W", 0.5186, 0.841, 0.0587], ["Se", 0.1868, 0.51, 0.9869], ["Se", 0.1841, 0.5083, 0.1299], ["W", 0.5172, 0.3418, 0.0591], ["Se", 0.1836, 0.0071, 0.9891], ["Se", 0.1836, 0.0082, 0.1304], ["W", 0.683, 0.6759, 0.0604], ["Se", 0.3512, 0.3416, 0.9879], ["Se", 0.3512, 0.3417, 0.1306], ["W", 0.851, 0.009, 0.0588], ["Se", 0.5173, 0.6735, 0.9888], ["Se", 0.5164, 0.6755, 0.1311], ["W", 0.683, 0.1726, 0.0575], ["Se", 0.3517, 0.8415, 0.9878], ["Se", 0.3526, 0.8405, 0.1294], ["W", 0.8512, 0.5098, 0.0585], ["Se", 0.5142, 0.1729, 0.9883], ["Se", 0.5187, 0.175, 0.1296], ["W", 0.0167, 0.8416, 0.0595], ["Se", 0.6836, 0.5113, 0.9893], ["Se", 0.6839, 0.508, 0.1301], ["W", 0.0217, 0.3423, 0.0575], ["Se", 0.6843, 0.0064, 0.9869], ["Se", 0.6843, 0.0093, 0.1297], ["O", 0.5187, 0.8545, 0.6089], ["O", 0.6539, 0.9927, 0.8154], ["O", 0.2632, 0.7587, 0.8368], ["O", 0.8504, 0.1174, 0.4382], ["O", 0.2499, 0.8754, 0.2453], ["O", 0.6815, 0.3991, 0.4801], ["O", 0.3358, 0.8296, 0.5254], ["Sc", 0.8856, 0.2564, 0.6917], ["Sc", 0.5847, 0.0736, 0.7541], ["O", 0.5314, 0.7346, 0.8692], ["Y", 0.8202, 0.7766, 0.5815], ["O", 0.2919, 0.9839, 0.4399], ["O", 0.9954, 0.7688, 0.6193], ["O", 0.2474, 0.4609, 0.6073], ["Y", 0.72, 0.0676, 0.5802], ["O", 0.4726, 0.6275, 0.6758], ["Sc", 0.4337, 0.7784, 0.8113], ["Sc", 0.7787, 0.544, 0.8294], ["O", 0.3451, 0.2925, 0.5646], ["O", 0.8253, 0.5866, 0.7376], ["O", 0.8994, 0.341, 0.346], ["Y", 0.7859, 0.2728, 0.4414], ["O", 0.7353, 0.8348, 0.3785], ["O", 0.2246, 0.5636, 0.4984], ["Y", 0.4791, 0.4894, 0.6098], ["O", 0.2457, 0.3956, 0.3967], ["O", 0.0341, 0.0397, 0.576], ["O", 0.5895, 0.1931, 0.3922], ["Y", 0.4172, 0.5275, 0.3336], ["Sc", 0.5647, 0.3763, 0.4103], ["Y", 0.2631, 0.5978, 0.6851], ["Sc", 0.6742, 0.3732, 0.7197], ["O", 0.5463, 0.1378, 0.5681], ["Sc", 0.9423, 0.5407, 0.3555], ["Sc", 0.0882, 0.8936, 0.4218], ["Sc", 0.2193, 0.2018, 0.3774], ["O", 0.5083, 0.4001, 0.6893], ["O", 0.0216, 0.6317, 0.27], ["O", 0.8175, 0.265, 0.5325], ["Y", 0.7011, 0.2072, 0.3065], ["Y", 0.217, 0.8905, 0.7816], ["Y", 0.3695, 0.1249, 0.517], ["Sc", 0.8767, 0.0411, 0.3682], ["O", 0.4758, 0.7589, 0.425], ["O", 0.4347, 0.0861, 0.7995], ["O", 0.645, 0.7596, 0.7622], ["Y", 0.4282, 0.9871, 0.6379], ["Y", 0.1135, 0.5316, 0.8037], ["O", 0.3284, 0.2891, 0.7842], ["Y", 0.0441, 0.4255, 0.5534], ["O", 0.3827, 0.8798, 0.3517], ["O", 0.6891, 0.552, 0.5906], ["Y", 0.3089, 0.4178, 0.4875], ["O", 0.722, 0.0364, 0.3224], ["O", 0.0519, 0.4449, 0.7105], ["O", 0.1905, 0.1898, 0.6821], ["Sc", 0.3648, 0.6903, 0.5594], ["Y", 0.4823, 0.5257, 0.7587], ["O", 0.7885, 0.8366, 0.6666], ["O", 0.9067, 0.0344, 0.8551], ["O", 0.1883, 0.01, 0.3432], ["O", 0.4533, 0.8696, 0.7271], ["O", 0.4839, 0.609, 0.5306], ["O", 0.9593, 0.2373, 0.6171], ["O", 0.6672, 0.3633, 0.8821], ["Sc", 0.1494, 0.7826, 0.5589], ["O", 0.5965, 0.5702, 0.2823], ["Sc", 0.8805, 0.5923, 0.4865], ["O", 0.5343, 0.1833, 0.6934], ["Y", 0.5598, 0.3701, 0.2671], ["O", 0.4938, 0.1475, 0.2826], ["Sc", 0.1468, 0.2439, 0.6029], ["O", 0.8295, 0.7366, 0.4884], ["Sc", 0.7096, 0.8445, 0.8418], ["Y", 0.4463, 0.2425, 0.8483], ["O", 0.7669, 0.9289, 0.5325], ["Y", 0.9774, 0.5944, 0.6698], ["O", 0.0444, 0.3187, 0.8311], ["Sc", 0.6099, 0.8402, 0.685], ["O", 0.3233, 0.5814, 0.7766], ["O", 0.1907, 0.6667, 0.6128], ["Y", 0.2777, 0.7496, 0.4372], ["O", 0.7535, 0.3758, 0.2423], ["O", 0.1497, 0.6068, 0.3632], ["Y", 0.0986, 0.9726, 0.6545], ["Sc", 0.3932, 0.0569, 0.3583], ["O", 0.3721, 0.2666, 0.4471], ["Sc", 0.3691, 0.2075, 0.7126], ["O", 0.1001, 0.2753, 0.5161], ["Y", 0.2637, 0.695, 0.2847], ["O", 0.081, 0.7527, 0.4776], ["O", 0.2529, 0.9778, 0.5858], ["O", 0.8035, 0.3823, 0.6585], ["O", 0.917, 0.1393, 0.7474], ["Sc", 0.559, 0.8629, 0.3526], ["Sc", 0.7404, 0.6664, 0.3416], ["Sc", 0.9621, 0.0785, 0.5005], ["O", 0.137, 0.6971, 0.7338], ["O", 0.8555, 0.8142, 0.2738], ["O", 0.0488, 0.0426, 0.4331], ["Sc", 0.0984, 0.3843, 0.3444], ["O", 0.9344, 0.5416, 0.5601], ["O", 0.5945, 0.4236, 0.7948], ["O", 0.4069, 0.3161, 0.3344], ["O", 0.228, 0.4824, 0.2844], ["Y", 0.6434, 0.7448, 0.4645], ["O", 0.9593, 0.7399, 0.3636], ["O", 0.4654, 0.7257, 0.2963], ["O", 0.0557, 0.1873, 0.3357], ["O", 0.802, 0.7249, 0.8321], ["Y", 0.0987, 0.1554, 0.7853], ["Sc", 0.835, 0.7742, 0.7423], ["Sc", 0.8505, 0.1786, 0.8174], ["O", 0.9586, 0.5575, 0.8544], ["O", 0.2786, 1.0, 0.6994], ["O", 0.5771, 0.562, 0.4049], ["O", 0.7583, 0.2645, 0.7674], ["Y", 0.0603, 0.85, 0.2828], ["O", 0.7238, 0.4669, 0.3459], ["O", 0.9328, 0.4866, 0.4371], ["O", 0.2025, 0.0647, 0.8481], ["Y", 0.7073, 0.3666, 0.5736], ["O", 0.0281, 0.924, 0.749], ["O", 0.69, 0.0618, 0.6739], ["H", 0.9568, 0.5719, 0.2421], ["H", 0.7928, 0.8111, 0.2457], ["H", 0.77, 0.3569, 0.204], ["H", 0.3323, 0.9631, 0.2476], ["H", 0.715, 0.3432, 0.9107], ["H", 0.0033, 0.6175, 0.8861], ["H", 0.946, 0.0587, 0.8927], ["H", 0.1503, 0.0189, 0.8814]]}, "structure_after_r2scan": {"lattice_angstrom": [[11.424, 0.0, 0.0], [-5.712, 9.894, 0.0], [0.0, 0.0, 23.434]], "sites_fractional": [["W", 0.2119, 0.6827, 0.0583], ["Se", 0.8779, 0.3496, 0.9863], ["Se", 0.8801, 0.3485, 0.1269], ["W", 0.3762, 0.0134, 0.0596], ["Se", 0.0451, 0.6842, 0.9876], ["Se", 0.0443, 0.682, 0.1296], ["W", 0.2108, 0.1819, 0.0587], ["Se", 0.8763, 0.8486, 0.9878], ["Se", 0.8779, 0.8519, 0.1301], ["W", 0.3785, 0.517, 0.059], ["Se", 0.0459, 0.1823, 0.9865], ["Se", 0.0448, 0.1839, 0.1296], ["W", 0.5441, 0.8478, 0.0585], ["Se", 0.2136, 0.5177, 0.9862], ["Se", 0.2106, 0.5155, 0.1297], ["W", 0.545, 0.3496, 0.0587], ["Se", 0.2106, 0.0142, 0.9882], ["Se", 0.2103, 0.0162, 0.1307], ["W", 0.7095, 0.6835, 0.0601], ["Se", 0.3784, 0.3492, 0.9872], ["Se", 0.3779, 0.3491, 0.1301], ["W", 0.8781, 0.0175, 0.0582], ["Se", 0.5444, 0.6817, 0.9876], ["Se", 0.5428, 0.6828, 0.1315], ["W", 0.7099, 0.1812, 0.0575], ["Se", 0.3783, 0.8489, 0.9868], ["Se", 0.3784, 0.8473, 0.1302], ["W", 0.8773, 0.5168, 0.058], ["Se", 0.5398, 0.1794, 0.9879], ["Se", 0.5446, 0.1817, 0.1297], ["W", 0.0439, 0.8494, 0.0592], ["Se", 0.7106, 0.5198, 0.9883], ["Se", 0.7111, 0.5167, 0.1303], ["W", 0.0469, 0.3497, 0.057], ["Se", 0.71, 0.0142, 0.9864], ["Se", 0.7108, 0.0162, 0.1295], ["O", 0.511, 0.8535, 0.6095], ["O", 0.6569, 0.9934, 0.8139], ["O", 0.2525, 0.7524, 0.8378], ["O", 0.8395, 0.1151, 0.4394], ["O", 0.2331, 0.8616, 0.2433], ["O", 0.6689, 0.395, 0.4809], ["O", 0.3278, 0.8345, 0.5267], ["Sc", 0.8818, 0.257, 0.6904], ["Sc", 0.5811, 0.0713, 0.7546], ["O", 0.5291, 0.7421, 0.8714], ["Y", 0.8196, 0.7861, 0.5807], ["O", 0.2749, 0.9792, 0.4401], ["O", 0.9892, 0.7694, 0.6198], ["O", 0.2428, 0.4639, 0.6055], ["Y", 0.7085, 0.0648, 0.5802], ["O", 0.4689, 0.6275, 0.6751], ["Sc", 0.4257, 0.7761, 0.8124], ["Sc", 0.7755, 0.5441, 0.8293], ["O", 0.3404, 0.2932, 0.5659], ["O", 0.823, 0.587, 0.7383], ["O", 0.8876, 0.3373, 0.3502], ["Y", 0.7719, 0.269, 0.4431], ["O", 0.7247, 0.8297, 0.3782], ["O", 0.2189, 0.566, 0.4971], ["Y", 0.4771, 0.4948, 0.607], ["O", 0.2362, 0.3907, 0.3957], ["O", 0.0248, 0.0377, 0.5756], ["O", 0.5742, 0.1879, 0.3935], ["Y", 0.4026, 0.5151, 0.3307], ["Sc", 0.5501, 0.3692, 0.4113], ["Y", 0.2595, 0.5999, 0.6845], ["Sc", 0.6706, 0.3713, 0.7209], ["O", 0.5366, 0.1362, 0.5702], ["Sc", 0.9341, 0.5369, 0.3599], ["Sc", 0.0667, 0.8832, 0.4247], ["Sc", 0.2055, 0.1931, 0.3783], ["O", 0.5137, 0.4062, 0.6856], ["O", 0.007, 0.6193, 0.2723], ["O", 0.8058, 0.2635, 0.5338], ["Y", 0.6916, 0.2028, 0.3092], ["Y", 0.2144, 0.8905, 0.7806], ["Y", 0.36, 0.1204, 0.5174], ["Sc", 0.8662, 0.0371, 0.3695], ["O", 0.4779, 0.7797, 0.4318], ["O", 0.433, 0.07, 0.8051], ["O", 0.6392, 0.7581, 0.7623], ["Y", 0.4186, 0.9838, 0.6388], ["Y", 0.1088, 0.5288, 0.8022], ["O", 0.3293, 0.2865, 0.7789], ["Y", 0.0355, 0.4255, 0.5502], ["O", 0.369, 0.874, 0.3519], ["O", 0.6877, 0.5593, 0.5833], ["Y", 0.3021, 0.418, 0.4861], ["O", 0.7108, 0.0325, 0.3243], ["O", 0.0478, 0.4451, 0.7102], ["O", 0.1805, 0.1906, 0.6806], ["Sc", 0.3582, 0.6924, 0.5581], ["Y", 0.4814, 0.5276, 0.7566], ["O", 0.7825, 0.8344, 0.6669], ["O", 0.9039, 0.0327, 0.8537], ["O", 0.173, 0.0012, 0.343], ["O", 0.4484, 0.8674, 0.7283], ["O", 0.4762, 0.6091, 0.5289], ["O", 0.9548, 0.2403, 0.6154], ["O", 0.6598, 0.3618, 0.883], ["Sc", 0.1412, 0.7824, 0.5597], ["O", 0.5858, 0.5632, 0.281], ["Sc", 0.8663, 0.59, 0.4906], ["O", 0.5279, 0.1822, 0.6966], ["Y", 0.5571, 0.3659, 0.2703], ["O", 0.4847, 0.1405, 0.2829], ["Sc", 0.1408, 0.2467, 0.6017], ["O", 0.8362, 0.7498, 0.4854], ["Sc", 0.7063, 0.8464, 0.8409], ["Y", 0.4433, 0.2371, 0.8444], ["O", 0.7581, 0.9272, 0.5334], ["Y", 0.973, 0.5935, 0.6691], ["O", 0.0443, 0.3162, 0.8293], ["Sc", 0.6051, 0.8399, 0.6854], ["O", 0.3208, 0.5812, 0.7765], ["O", 0.1872, 0.6701, 0.6127], ["Y", 0.2704, 0.7542, 0.4383], ["O", 0.7504, 0.369, 0.2421], ["O", 0.1384, 0.6017, 0.3664], ["Y", 0.0919, 0.973, 0.6549], ["Sc", 0.379, 0.0518, 0.3577], ["O", 0.3587, 0.2616, 0.4478], ["Sc", 0.3641, 0.2156, 0.705], ["O", 0.0945, 0.2749, 0.5149], ["Y", 0.2512, 0.689, 0.2882], ["O", 0.0704, 0.7457, 0.4791], ["O", 0.2448, 0.9789, 0.5873], ["O", 0.7973, 0.3809, 0.6589], ["O", 0.915, 0.1394, 0.7452], ["Sc", 0.5486, 0.8602, 0.355], ["Sc", 0.727, 0.6601, 0.3424], ["Sc", 0.9532, 0.0784, 0.5002], ["O", 0.1369, 0.6984, 0.7323], ["O", 0.8436, 0.8022, 0.2727], ["O", 0.0359, 0.0399, 0.4322], ["Sc", 0.0856, 0.3777, 0.3454], ["O", 0.9269, 0.5403, 0.563], ["O", 0.5915, 0.4243, 0.7941], ["O", 0.3963, 0.3059, 0.335], ["O", 0.2128, 0.4767, 0.2844], ["Y", 0.6368, 0.7448, 0.4651], ["O", 0.9436, 0.7307, 0.3654], ["O", 0.4515, 0.7159, 0.3013], ["O", 0.0436, 0.1826, 0.3358], ["O", 0.7964, 0.7235, 0.8324], ["Y", 0.097, 0.1567, 0.7831], ["Sc", 0.8312, 0.773, 0.7424], ["Sc", 0.849, 0.1769, 0.8157], ["O", 0.9555, 0.5574, 0.8547], ["O", 0.2746, 0.0054, 0.7005], ["O", 0.563, 0.5579, 0.4045], ["O", 0.7559, 0.264, 0.7681], ["Y", 0.046, 0.838, 0.2849], ["O", 0.7094, 0.4578, 0.3461], ["O", 0.9203, 0.483, 0.4418], ["O", 0.2035, 0.074, 0.8479], ["Y", 0.6974, 0.3639, 0.575], ["O", 0.0239, 0.9224, 0.7493], ["O", 0.6841, 0.0611, 0.6739], ["H", 0.9351, 0.5496, 0.2493], ["H", 0.7759, 0.7942, 0.2462], ["H", 0.7764, 0.3547, 0.2049], ["H", 0.3157, 0.9492, 0.2454], ["H", 0.7138, 0.338, 0.9064], ["H", 0.0165, 0.637, 0.8764], ["H", 0.9499, 0.058, 0.8899], ["H", 0.1502, 0.021, 0.8798]]}, "definitions": "The barrier for holes is the channel's valence edge less the insulator's, and that for electrons is the insulator's conduction edge less the channel's. By our own rule, the glass's valence edge passes over one filled level for every 20 anions, which in oxides usually puts it 0.2 to 0.7 eV under the highest, and with nitrogen can put it further. Its conduction edge passes over up to as many empty levels that are spread over fewer than ten atoms.", "run_times": ["r²SCAN and HSE06 on the channel in our DFT code, 2 runs (3 to 12 atoms): 24 to 45 s each on 16 vCPUs (AMD EPYC, Intel Xeon).", "melt, quench and vibrations of the glass with PET-MAD, 6 runs (100 atoms): 1,968 to 2,043 s each on 4 vCPUs (AMD EPYC).", "r²SCAN relaxation of the glass in our DFT code, 6 runs (100 atoms): 74 to 296 s each on 16 vCPUs (AMD EPYC).", "levels of the glass in our DFT code, once with HSE06 and twice with dielectric-dependent PBE0, 6 runs (100 atoms): 212 to 437 s each on 16 vCPUs (AMD EPYC, Intel Xeon).", "melt and quench of the film with PET-MAD, 16 runs (132 atoms): 1,889 to 3,688 s each on 4 vCPUs (AMD EPYC).", "relaxation of the sheet on the film with PET-MAD and D3, 16 runs (168 atoms): 453 to 972 s each on 4 vCPUs (AMD EPYC).", "r²SCAN+rVV10 relaxation of the stack in our DFT code, 16 runs (168 atoms): 81 to 257 s each on 16 vCPUs (AMD EPYC, Intel Xeon)."]}